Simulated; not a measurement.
{"property": "formation energy and charge levels of a defect in a 2D semiconductor or insulator", "host": "monolayer phosphorene (black phosphorus)", "formula": "P", "defect": "Cl on a site of P beside Cl on a site of P across the layer", "symbol": "Cl_P–Cl_P(across)", "series": ["Atoms on a site of P, beside another of the same across the layer, in monolayer phosphorene, with what is put in changing", "Monolayers with Cl on the site of an atom beside Cl on the site of an atom across the layer, with the host changing"], "method": "Plane-wave PAW DFT in our DFT code, on a free-standing monolayer that repeats only in its plane, with no symmetry and no vibrations. r²SCAN+rVV10 made 76 rough relaxations in a cell of 48 sites at one k-point, from different sites, remade bonds, random moves and net spins, and from the lowest neutral shapes among 120 relaxations in a learned potential. The search had no starts from the learned potential PET-MAD. In 3,051 other cases its starts gave a neutral form over 0.1 eV (4% of a typical gap) below the other first starts' in 1.0%, and such a form of another defect in 2.4%. That test covered only neutral states. r²SCAN+rVV10 relaxed the lowest few at each charge in the main cell of 144 sites at Γ, and HSE06, which has no dispersion here, relaxed the lowest few of those, and each charge's shape at the next. r²SCAN+rVV10 also tried HSE06's lowest. rev-vdW-DF2 relaxed only r²SCAN+rVV10's lowest, or failing that HSE06's. Each of these three functionals has its own lattice, which is held. Forces were brought under 0.025 eV/Å. The charges from −2 to +2 were tried. The screened hybrid is a single point on HSE06's structure. It is r²SCAN with a share of exact exchange that follows the sheet's calculated screening, from 7% at short range to 100% at long range. Spin–orbit coupling is only in the values that name it, which are single points with any moment along the normal. Each listed charge's lowest state in the main cell was tested by our DFT code's search for lower electronic states. A charged cell is corrected to a lone defect by our own form of the dielectric-slab correction (after Komsa and others, Phys. Rev. X 4, 031044), with r²SCAN+rVV10's static polarisabilities and the far atoms' potentials.", "lab_check_and_known_error": "This kind missed its lab check for levels, sites and ionisation energies, and passed it for the type of doping. The levels were measured by tunnelling in Mo and W dichalcogenides on substrates, while these sheets are free, and are themselves uncertain by 0.1 to 0.35 eV. With spin–orbit shifts added, HSE06's one-electron levels missed 21 measured depths by 0.30 eV on average (14% of the gap, against a mark of 10%), mostly by being shallower, and ordered 87% of clearly different pairs rightly. Its charge transition levels missed 12 by 0.29 eV (15%), the screened hybrid's by 0.27 (14%), and both ordered only 55% rightly. HSE06 had the measured type of doping in 24 of 26 cases, and the site, shape or spin in 10 of 14, some of them measured on thicker crystals, and two hosts' ionisation energies missed by 3% on average. Before doubtful measurements were set aside those were 25 of 29, 10 of 15 and, for three hosts, 6%. No formation energy was checked against a measurement. In r²SCAN+rVV10, and mostly in Mo and W dichalcogenides, a cell about twice as large moved formation energies and levels by 0.02 eV on average (under 1% of the mean energy or gap), though a shallow carrier's can move by 0.2. In that functional VASP repeated 49 formation energies to 0.02 eV on average (0.7% of their mean size), and 99 levels to under 0.01 eV (0.3% of the gap). In 59 cases from across this kind, a search with three times the starts found an HSE06 state that was over 0.1 eV lower (4% of a typical gap) at 10 of 195 charges, by up to 0.85 eV, though at none in a Mo or W dichalcogenide.", "definitions": "A defect counts as named while its guests stay near their sites and no other atom leaves its own by most of a bond. Other defects of the same atoms, such as swaps, weren't searched in full. Charge transition levels are thermodynamic, between the lowest shapes and spins found at each charge, and include the weakly screened energy of charging a sheet in vacuum. Of the band gaps, only the screened hybrid's and G₀W₀'s have that energy too, so a level just beyond another method's edge (a negative depth) can be inside a free sheet's gap. The screened hybrid's depths can be a few tenths of an eV too large, as its gap is mostly wider than G₀W₀'s and lacks spin–orbit coupling. A substrate or a dielectric would narrow the gap, and make donors and acceptors shallower. A carrier spreads over the cell if its mean weight on the outer half of the atoms is over 60% of that on all. A charge that is only such a carrier isn't counted, and a method that doesn't hold a charge has no value for its levels. A defect that is positive at mid-gap acts as a donor, and one that is negative as an acceptor, while a neutral one may still be a deep trap. There two charges are given where a level lies within 0.1 eV, and a neutral defect's spread carrier counts as given up. The screening length is 2π times the in-plane polarisability. One-electron levels are Kohn–Sham eigenvalues above that method's valence band, aligned by the far atoms with no charge correction. They're among the ten bands on either side of the last filled one, less those that spread over the cell. Without spin or spin–orbit coupling each holds two electrons. HSE06's solid reservoirs have r²SCAN+rVV10's cells, which are scaled to its own minimum unless they hold layers, chains or molecules. In a limit that is rich in one of the host's elements, the monolayer sets the other's, and no further compound is considered. A method in which the monolayer is unstable against its elements has no such limits. Heights count from the bent sheet, and nearest atoms are in Å from the defect's middle, with z along the normal. Moments are Hirshfeld's. A small v is a vacancy.", "notes": ["Cl_P–Cl_P(across)(-2) bends or strains the whole cell, so its energy depends on the cell's size.", "In r²SCAN+rVV10 the level to the charge +2 lies well inside the valence band, and isn't listed.", "In r²SCAN+rVV10 the level to the charge +1 lies well inside the valence band, and isn't listed.", "In HSE06 the level to the charge -1 lies well inside the conduction band, and isn't listed."], "host_values": {"lattice_constants_Å": {"HSE06": [3.284, 4.583], "r²SCAN+rVV10": [3.288, 4.587], "rev-vdW-DF2": [3.309, 4.541]}, "bonds_in_HSE06_Å": {"P–P": [2.2, 2.23]}, "band_gap_eV": {"HSE06": 1.6, "screened hybrid": 2.15, "r²SCAN+rVV10": 1.03, "rev-vdW-DF2": 0.78, "r²SCAN+rVV10 with spin–orbit coupling": 1.03, "G₀W₀ from r²SCAN, on HSE06's structure": 2.18}, "valence_band_from_the_vacuum_eV": {"HSE06": -5.46, "screened hybrid": -5.76, "r²SCAN+rVV10": -5.2, "rev-vdW-DF2": -5.16, "r²SCAN+rVV10 with spin–orbit coupling": -5.2}, "static_screening_length_in_r²SCAN+rVV10_Å": 32.4}, "formation_energy_when_neutral_eV": {"caution": "Some of these results are doubtful; see the notes after them.", "from Cl₂ gas and black P": {"HSE06": 0.29, "r²SCAN+rVV10": -0.11, "rev-vdW-DF2": -0.24}, "with P from the monolayer itself": {"HSE06": 0.31, "r²SCAN+rVV10": 0.07, "rev-vdW-DF2": -0.04}, "notes_on_the_results": {"caution": ["The defect overlaps its images, so this value depends on the cell's size. In r²SCAN+rVV10 it moves by +0.14 eV from Γ to the zone's boundary. The defect bends or strains the whole cell, so its energies depend on the cell's size, and a substrate would change them."]}}, "energy_to_part_it_into_its_two_neutral_defects_eV": {"HSE06": 0.81, "r²SCAN+rVV10": 0.8, "rev-vdW-DF2": 0.62}, "charge_with_the_Fermi_level_at_mid_gap": {"HSE06": "0", "screened hybrid": "0", "r²SCAN+rVV10": "0", "rev-vdW-DF2": "0"}, "charges_stable_within_the_gap": {"HSE06": [0], "screened hybrid": [0]}, "charge_transition_levels": [{"transition": "(0/-2)", "from_the_vacuum_eV": {"HSE06": -3.36, "screened hybrid": -3.44, "r²SCAN+rVV10": -3.48, "rev-vdW-DF2": -3.59, "r²SCAN+rVV10 with spin–orbit coupling": -3.48}, "above_the_valence_band_eV": {"HSE06": 2.1, "screened hybrid": 2.32, "r²SCAN+rVV10": 1.72, "rev-vdW-DF2": 1.57, "r²SCAN+rVV10 with spin–orbit coupling": 1.71}, "below_the_conduction_band_eV": {"HSE06": -0.5, "screened hybrid": -0.17, "r²SCAN+rVV10": -0.68, "rev-vdW-DF2": -0.78, "r²SCAN+rVV10 with spin–orbit coupling": -0.68}}], "agreement_of_the_methods": "HSE06, r²SCAN+rVV10 and rev-vdW-DF2 disagree on the sign of the formation energy from the elements, and span 0.53 eV, or 183% of the largest. HSE06, screened hybrid, r²SCAN+rVV10 and rev-vdW-DF2 agree on its charge at mid-gap. From the vacuum, the 4 functionals' (0/-2) levels span 0.23 eV, or 14% of HSE06's gap.", "states": [{"charge": 0, "method": "HSE06", "net_spin_μB": 0, "structure": "One P lies 1.25 Å inwards and 0.66 Å sideways from a site of P, with 3 P at 2.18 and 2.20 (×2) Å. One P lies 0.24 Å outwards and 1.12 Å sideways from a site of P, with 3 P at 2.21, 2.25 and 2.28 Å. One Cl lies 0.93 Å outwards and 0.60 Å sideways from a site of P, with 1 P at 2.06 Å. One Cl lies 1.22 Å outwards and 0.73 Å sideways from a site of P, with 1 P at 2.06 Å. Of the host's atoms, these have drawn apart: P–P from 2.20 to 3.14 Å. The sheet bends by 0.6 Å across the cell. The Cl and the other Cl are 4.80 Å apart.", "Bader_charges_e": ["P +0.04", "P +0.02", "Cl -0.59", "Cl -0.58"], "one_electron_levels_in_the_gap_eV": {"HSE06": [], "r²SCAN+rVV10 with spin–orbit coupling": []}, "nearest_atoms": ["P -0.66 -1.32 0.54", "P -1.92 1.89 1.68", "Cl 1.18 0.82 2.46", "Cl 1.31 -1.06 -1.96", "P -1.05 2.50 -0.34", "P 2.87 -2.10 -1.12", "P 2.88 1.85 1.89", "P -2.40 -0.71 -0.67", "P -2.33 -0.28 1.48", "P -0.79 -3.17 1.71", "P -4.11 2.30 1.37", "P 2.40 2.39 -0.22", "P 0.73 3.83 -0.31", "P -2.50 5.05 1.21", "P -4.04 -2.19 -0.70", "P 4.25 -0.43 -0.68", "P 4.28 0.19 1.50"], "next_states_found": [{"higher_by_eV": {"HSE06": 1.0}, "net_spin_μB": 2, "structure": "One Cl lies 0.63 Å outwards and 0.38 Å sideways from a site of P, with 1 P at 2.08 Å. From it, that site's other neighbours are 1 P at 3.01 Å. One Cl lies 0.63 Å outwards and 0.38 Å sideways from a site of P, with 1 P at 2.08 Å. From it, that site's other neighbours are 1 P at 3.01 Å. The two sites are 2.24 Å apart. The sheet bends by 0.4 Å across the cell. The Cl and the other Cl are 3.60 Å apart."}]}, {"charge": -2, "method": "HSE06", "net_spin_μB": 0, "structure": "One Cl lies 1.55 Å outwards and 0.67 Å sideways from a site of P, with 1 P at 2.07 Å. From it, that site's other neighbours are 1 P at 3.14 Å. One Cl lies 1.55 Å outwards and 0.67 Å sideways from a site of P, with 1 P at 2.07 Å. From it, that site's other neighbours are 1 P at 3.14 Å. The two sites are 2.24 Å apart. The sheet bends by 0.6 Å across the cell. The Cl and the other Cl are 5.78 Å apart.", "Bader_charges_e": ["Cl -0.58", "Cl -0.58"], "one_electron_levels_in_the_gap_eV": {"HSE06": ["0.15: filled, 99% on P", "0.20: filled, 99% on P", "0.56: filled, 98% on P", "0.71: filled, 99% on P"], "r²SCAN+rVV10 with spin–orbit coupling": ["0.11 (×2): filled", "0.16 (×2): filled", "0.45 (×2): filled", "0.58 (×2): filled"]}, "charge_correction_eV": 2.45, "nearest_atoms": ["Cl -0.56 0.78 2.70", "Cl 0.56 -0.78 -2.75", "P 1.94 -2.00 -1.80", "P -1.94 2.00 1.75", "P -1.56 -1.83 -0.69", "P 1.56 1.83 0.64", "P 1.42 -2.40 0.39", "P -1.42 2.41 -0.44", "P 3.41 -0.39 -1.45", "P -3.41 0.39 1.40", "P -3.18 -0.39 -0.70", "P 3.18 0.39 0.64"]}], "lowest_neutral_shapes_of_the_search": [{"method": "r²SCAN+rVV10, roughly, in the small cell", "above_the_lowest_eV": 0.0, "net_spin_μB": 0, "structure": "One P lies 1.25 Å inwards and 0.59 Å sideways from a site of P, with 3 P at 2.18 and 2.20 (×2) Å. One P lies 0.18 Å outwards and 1.08 Å sideways from a site of P, with 3 P at 2.21, 2.25 and 2.28 Å. One Cl lies 0.88 Å outwards and 0.59 Å sideways from a site of P, with 1 P at 2.08 Å. One Cl lies 1.21 Å outwards and 0.71 Å sideways from a site of P, with 1 P at 2.07 Å. Of the host's atoms, these have drawn apart: P–P from 2.21 to 3.13 Å. The sheet bends by 0.3 Å across the cell. The Cl and the other Cl are 4.67 Å apart."}, {"method": "r²SCAN+rVV10, roughly, in the small cell", "above_the_lowest_eV": 0.91, "net_spin_μB": 0, "structure": "One Cl lies 0.60 Å outwards and 0.34 Å sideways from a site of P, with 1 P at 2.08 Å. From it, that site's other neighbours are 1 P at 3.14 Å. One Cl lies 0.55 Å outwards and 0.33 Å sideways from a site of P, with 1 P at 2.09 Å. From it, that site's other neighbours are 1 P at 3.14 Å. The two sites are 2.25 Å apart. Of the host's atoms, these have drawn together: P–P from 3.29 to 2.24 Å and P–P from 3.29 to 2.25 Å. The sheet bends by 0.4 Å across the cell. The Cl and the other Cl are 3.62 Å apart."}, {"method": "r²SCAN+rVV10, roughly, in the small cell", "above_the_lowest_eV": 0.99, "net_spin_μB": 0, "structure": "One Cl lies 1.19 Å outwards and 1.37 Å sideways from a site of P, with 1 P at 2.12 Å. From it, that site's other neighbours are 2 P at 3.46 and 3.69 Å. One Cl lies 0.37 Å outwards and 0.31 Å sideways from a site of P, with 1 P at 2.09 Å. From it, that site's other neighbours are 1 P at 3.05 Å. The two sites are 2.26 Å apart. Of the host's atoms, these have drawn together: P–P from 3.51 to 2.23 Å. The sheet bends by 0.2 Å across the cell. The Cl and the other Cl are 3.74 Å apart."}, {"method": "r²SCAN+rVV10, roughly, in the small cell", "above_the_lowest_eV": 1.14, "net_spin_μB": 0, "structure": "One Cl lies 0.83 Å outwards and 0.40 Å sideways from a site of P, with 1 P at 2.09 Å. From it, that site's other neighbours are 1 P at 3.05 Å. One Cl lies 0.26 Å outwards and 0.56 Å sideways from a site of P, with 1 P at 2.12 Å. From it, that site's other neighbours are 1 P at 3.08 Å. The two sites are 2.25 Å apart. Of the host's atoms, these have drawn together: P–P from 3.51 to 2.23 Å. The sheet bends by 0.3 Å across the cell. The Cl and the other Cl are 3.40 Å apart."}], "run_times": ["r²SCAN+rVV10 single point in our DFT code (48 atoms): 12 s on 4 vCPUs (AMD EPYC).", "r²SCAN+rVV10 rough relaxations of the search, up to eight in turn, in our DFT code, 15 runs (48 atoms): 51 to 832 s each on 4 vCPUs (AMD EPYC 9755).", "relaxations with a learned potential, and not DFT (48 atoms): 8 s on one shared H100.", "r²SCAN+rVV10 single point in our DFT code, 5 runs (144 atoms): 32 to 161 s each on 16 vCPUs (AMD EPYC, AMD EPYC 9755).", "r²SCAN+rVV10 relaxation in our DFT code, 17 runs (144 atoms): 178 to 808 s each on 16 vCPUs (AMD EPYC 9755).", "HSE06 single point in our DFT code (144 atoms): 13 s on one H200.", "HSE06 relaxation in our DFT code, 9 runs (144 atoms): 18 to 27 s each on one H100.", "HSE06 search for a lower electronic state in our DFT code, 4 runs (144 atoms): 26 to 35 s each on one H100.", "r²SCAN+rVV10 search for a lower electronic state in our DFT code, 3 runs (144 atoms): 222 to 297 s each on 16 vCPUs (AMD EPYC 9755).", "screened hybrid single point in our DFT code (144 atoms): 35 s on one H200.", "screened hybrid single point with a search for a lower electronic state in our DFT code, 3 runs (144 atoms): 37 to 90 s each on one H100.", "rev-vdW-DF2 single point in our DFT code (144 atoms): 20 s on 16 vCPUs (AMD EPYC).", "rev-vdW-DF2 relaxation with a search for a lower electronic state in our DFT code, 3 runs (144 atoms): 183 to 428 s each on 16 vCPUs (AMD EPYC 9755).", "r²SCAN+rVV10 spin–orbit single point in our DFT code (144 atoms): 10 s on one H100.", "r²SCAN+rVV10 spin–orbit single point with a search for a lower electronic state in our DFT code, 3 runs (144 atoms): 11 to 24 s each on one H100."]}